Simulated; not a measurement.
{"formula": "Tl4As2O7", "space_group": "P-3m1", "property": "refractive index and optical absorption", "method": {"name": "r²SCAN by independent particles, moved to HSE06's gap, without excitons, local fields, phonons or spin–orbit coupling", "program": "dft", "known_error": "In our tests on 54 crystals with direct gaps over 1.2 eV, it missed the refractive index measured below the gap by 3% on average, while Abbe numbers were about a quarter too high, and absorption near the edge was often only half the measured."}, "notes": ["If p, d or f levels of Tl form a band edge, spin–orbit coupling mixes them, which can brighten a weak or forbidden transition, though not one that parity forbids, and can shrink the spread between polarisations.", "The onsets share the error of HSE06's gap. In our tests on 150 semiconductors to which it gave 1 to 4 eV, HSE06 missed the measured gap by 0.3 eV on average, and was up to about 1 eV too narrow in ionic ones.", "The remaining notes are on the crystal's structure and ground state.", "The gap in r²SCAN is typically 20 to 30% too narrow, by our tests.", "With spin–orbit coupling a gap in r²SCAN is usually too narrow, so it needn't be nearer the real one than the gap without."], "caution": "Some of these results are doubtful; see the notes after them.", "values": {"refractive_index_at_long_wavelengths": 2.13, "electronic_permittivity": 4.52, "refractive_index_at_589_nm": 2.21, "refractive_index_at_589_nm_by_polarisation": {"across c": 2.21, "along c": 2.2}, "birefringence_at_long_wavelengths": 0.01, "birefringence_at_589_nm": 0.011, "abbe_number": 18, "onset_of_direct_absorption_at_1_per_μm_eV": 3.84, "onset_above_band_gap_eV": 0.48, "onset_of_direct_absorption_at_10_per_μm_eV": 4.26, "direct_absorption_at_589_nm_per_μm": 0, "efficiency_of_an_ideal_solar_cell_0.5_μm_thick_by_direct_absorption_percent": 0.3}, "structure": {"cell": {"a": 5.958, "c": 7.637}, "sites": [["Tl", "2d", "1/3", "2/3", 0.0697], ["Tl", "2d", "1/3", "2/3", 0.5799], ["As", "2c", 0, 0, 0.2319], ["O", "1a", 0, 0, 0], ["O", "6i", 0.1564, 0.8436, 0.29]], "relaxed_in": "r²SCAN", "starting_structure": "a calculated one, made by putting other elements into a structure from the Materials Project or the Crystallography Open Database and relaxing it with the learned potential PET-OMat"}, "ground_state": {"method": "r²SCAN", "program": "dft", "energy_above_hull_meV_per_atom": 16, "magnetic_order": "none"}, "notes_on_the_results": {"notes": ["Every transition is moved up by 0.56 eV, which makes the least direct gap 3.63 eV, as in HSE06. The band gap in HSE06 is 3.36 eV, and without phonons nothing is absorbed between the two.", "The transition across r²SCAN's least direct gap, at K, is weak: its Kane energy 2|p|²/m is 0.18 eV, as a mean over polarisations (0.27 across c and 0.00 along c). That is summed over the 2 transitions within about 0.03 eV of the lowest. The first transition at that point whose mean Kane energy is 1 eV or more lies 0.60 eV higher.", "Some polarisation reaches 1 per μm at 3.78 eV, and at 3.98 eV all of them do, a spread of 0.20 eV. By axis, it is first reached at 3.78 eV across c and 3.98 eV along c.", "Up to 11 eV, the mean ε₂, smoothed by 0.1 eV, has peaks of 7.4 at 5.4 eV, 5.2 at 6.8 eV and 3.7 at 9.5 eV.", "Spin–orbit coupling, which is left out, narrows the least direct gap by 0.10 eV, and may move the onsets by as much."]}, "run_times": {"this_property": ["HSE06 single point with band energies (13 atoms, 36 k-points, bands at 4 k-points): 15 s on 16 vCPUs (Intel Xeon).", "r²SCAN single point with independent-particle optics (13 atoms, 100 k-points, 109 bands, k·p interpolation between the k-points): 25 s on 4 vCPUs (Intel Xeon).", "r²SCAN single point with independent-particle optics (13 atoms, 100 k-points, 1 k-point for the optics, 23 empty bands): 12 s on 4 vCPUs (Intel Xeon).", "Together these used 6.5 vCPU-minutes."]}}